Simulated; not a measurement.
{"formula": "C12H12Br4CuN2", "space_group": "P-1", "property": "refractive index and optical absorption", "method": {"name": "r²SCAN+rVV10 by independent particles, moved to HSE06's gap, without excitons, local fields, phonons or spin–orbit coupling", "program": "dft", "known_error": "We have no test on magnets, and in our tests on 54 other crystals with direct gaps over 1.2 eV, it missed the refractive index measured below the gap by 3% on average."}, "notes": ["In a magnet one shift for all transitions is crude, and those within an ion's own shell, which colour many such crystals, are missing. Local fields, which are strong in a molecule or a molecular ion, would lower the index most along its bonds, and can halve the birefringence.", "The onsets share the error of HSE06's gap. In our tests on 44 magnetic insulators of 3d metals, HSE06 missed the measured gap, mostly an edge of absorption, by 0.7 eV on average, and was usually too wide.", "Coordinates of k are in the reciprocal axes of the conventional cell.", "The remaining notes are on the crystal's structure and ground state.", "r²SCAN binds monovalent Cu in halides too weakly against divalent Cu and the metal, by 0.3 to 0.5 eV for each Cu atom in our tests against measurement. So it makes the real CuCl, CuBr and CuI unstable, and halides with less Cu too stable.", "Without a U, the gap in r²SCAN+rVV10 of a compound with moments on an open d shell can be several times too narrow.", "r²SCAN+rVV10 can choose the wrong magnetic order, or give one to a crystal that really has none."], "caution": "The crystal's structure or ground state is in some doubt; see the notes after the results.", "structure": {"cell": {"a": 6.305, "b": 7.347, "c": 9.439, "alpha": 104.86, "beta": 88.97, "gamma": 115.8}, "sites": [["N", "2i", 0.1148, 0.1428, 0.8448], ["H", "2i", 0.0821, 0.7241, 0.5654], ["H", "2i", 0.2788, 0.9673, 0.5357], ["H", "2i", 0.2799, 0.7348, 0.4279], ["H", "2i", 0.3109, 0.4452, 0.5531], ["H", "2i", 0.3916, 0.5102, 0.2506], ["H", "2i", 0.4654, 0.2842, 0.9328], ["Cu", "1a", 0, 0, 0], ["C", "2i", 0.0171, 0.2232, 0.6305], ["C", "2i", 0.0412, 0.8803, 0.2593], ["C", "2i", 0.1646, 0.8019, 0.4812], ["C", "2i", 0.2565, 0.3579, 0.6349], ["C", "2i", 0.3448, 0.2721, 0.8464], ["C", "2i", 0.4218, 0.3833, 0.7427], ["Br", "2i", 0.0712, 0.7062, 0.8628], ["Br", "2i", 0.361, 0.0614, 0.2457]], "relaxed_in": "r²SCAN+rVV10", "starting_structure": "a measured one from the Crystallography Open Database"}, "values": {"refractive_index_at_long_wavelengths": 1.84, "electronic_permittivity": 3.37, "refractive_index_at_589_nm": 1.89, "refractive_index_at_589_nm_by_polarisation": {"at 44° from b": 1.78, "at 32° from c": 1.89, "at 38° from a": 2.0}, "birefringence_at_long_wavelengths": 0.218, "birefringence_at_589_nm": 0.214, "abbe_number": 20, "onset_of_direct_absorption_at_1_per_μm_eV": 3.21, "onset_above_band_gap_eV": 0.39, "onset_of_direct_absorption_at_10_per_μm_eV": 3.96, "direct_absorption_at_589_nm_per_μm": 0, "efficiency_of_an_ideal_solar_cell_0.5_μm_thick_by_direct_absorption_percent": 1.9}, "ground_state": {"method": "r²SCAN+rVV10", "program": "dft", "energy_above_hull_meV_per_atom": 237, "magnetic_order": "ferromagnetic", "kind_of_order_is_decided_in_this_method": false}, "notes_on_the_results": {"notes": ["Every transition is moved up by 1.30 eV, which makes the least direct gap 3.18 eV, as in HSE06. The band gap in HSE06 is 2.82 eV, and without a phonon or the flip of a spin nothing is absorbed between the two.", "The transition across r²SCAN+rVV10's least direct gap, at the zone-boundary point k = (0, 0.5, 0), is forbidden or nearly so: its Kane energy 2|p|²/m is under 0.01 eV. The first transition at that point whose mean Kane energy is 1 eV or more lies 2.00 eV higher.", "The polarisations' onsets lie close together: their spread, from where one reaches 1 per μm to where all do, is 0.03 eV.", "Up to 10 eV, the mean ε₂, smoothed by 0.1 eV, has peaks of 1.6 at 4.2 eV, 3.6 at 5.7 eV, 4.3 at 6.3 eV and 2.1 at 8.3 eV.", "Sunlight (AM1.5G) offers 3.0 mA/cm² above the band gap of 2.82 eV, of which a film 500 nm thick on a mirror, with no reflection at its front, absorbs 0.8 by direct transitions. With only the radiative loss of a perfect absorber with that gap, a film's efficiency would be 1.9%.", "The remaining notes are on the crystal's structure and ground state.", "The magnetic order is undecided, since the lowest states are too close to rank with confidence.", "The gap depends on the order: in r²SCAN+rVV10 and on the same k-points, another state, with opposed spins and no net moment, has a gap that is 0.08 eV wider."]}, "run_times": {"this_property": ["HSE06 single point with band energies (31 atoms, 24 k-points, bands at 4 k-points, spin-polarised): 40 s on 16 vCPUs (AMD EPYC).", "r²SCAN+rVV10 single point with independent-particle optics (31 atoms, 120 k-points, 144 bands, k·p interpolation between the k-points, spin-polarised): 68 s on 16 vCPUs (AMD EPYC).", "r²SCAN+rVV10 single point with independent-particle optics (31 atoms, 120 k-points, 1 k-point for the optics, 43 empty bands, spin-polarised): 43 s on 16 vCPUs (AMD EPYC).", "Together these used 40 vCPU-minutes."]}}